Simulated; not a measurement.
{"formula": "AgCd2AlTe4", "space_group": "I-42m", "property": "shifts of the vibrations at Γ with pressure", "method": {"name": "harmonic modes at Γ, from force constants by displacements in r²SCAN+rVV10, in cells with 2% less and more volume, with the shape and atoms relaxed", "program": "The DFT code, with our own scripts for the modes and their slopes", "known_error": "In our tests on 14 insulators without moments, half of 62 measured slopes, all under 10 cm⁻¹ per GPa, were met within 0.4, and nine in ten within 1.1."}, "notes": ["A Grüneisen parameter is −d ln ν/d ln V, and a slope is that times the frequency over the bulk modulus, both at zero pressure and 0 K.", "Under 50 cm⁻¹ neither a Grüneisen parameter nor a slope counts as a value, since a small error in the forces can change them much.", "In our tests, two codes' Grüneisen parameters differed by up to 0.15 for lines above 170 cm⁻¹, and mostly by up to 0.4 for those from 90 to 150, and none under 90 was compared. For a line near 90 cm⁻¹ that pressure softens fast, they were −5.9 and −4.4.", "Polar modes are taken at their transverse frequencies.", "The values leave out spin–orbit coupling.", "The remaining notes are on the crystal's structure and ground state.", "r²SCAN+rVV10 puts Cu's and Ag's filled d levels too high, so such a compound's gap is typically 0.6 to 1.1 eV too narrow, and can close.", "With spin–orbit coupling a gap in r²SCAN+rVV10 is usually too narrow, so it needn't be nearer the real one than the gap without."], "structure": {"cell": {"a": 6.43, "c": 12.526}, "sites": [["Ag", "2a", 0, 0, 0], ["Cd", "4d", 0, 0.5, 0.25], ["Al", "2b", 0, 0, 0.5], ["Te", "8i", 0.2391, 0.2391, 0.3825]], "relaxed_in": "r²SCAN+rVV10", "starting_structure": "a calculated one, made by putting other elements into a structure from the Materials Project or the Crystallography Open Database and relaxing it with the learned potential PET-OMat"}, "values": {"highest_mode_slope_cm-1_per_GPa": 8.8, "highest_mode_gruneisen_parameter": 1.32, "least_gruneisen_parameter_of_modes_from_50_cm-1": -0.9, "modes": [{"frequency_cm-1": 30, "symmetry": "E", "allowed_in": "Raman and infrared", "gruneisen_parameter": null, "slope_cm-1_per_GPa": null, "kinetic_energy_and_motion": "Te 41%, Ag 32%, Cd 27%"}, {"frequency_cm-1": 45, "symmetry": "B1", "allowed_in": "Raman", "gruneisen_parameter": null, "slope_cm-1_per_GPa": null, "kinetic_energy_and_motion": "Cd 67%, Te 33%"}, {"frequency_cm-1": 54, "symmetry": "B2", "allowed_in": "Raman and infrared", "gruneisen_parameter": -0.3, "slope_cm-1_per_GPa": -0.3, "kinetic_energy_and_motion": "Ag 58%, Te 33%"}, {"frequency_cm-1": 61, "symmetry": "E", "allowed_in": "Raman and infrared", "gruneisen_parameter": -0.8, "slope_cm-1_per_GPa": -1.1, "kinetic_energy_and_motion": "Te 49%, Cd 45%"}, {"frequency_cm-1": 114, "symmetry": "E", "allowed_in": "Raman and infrared", "gruneisen_parameter": 2.3, "slope_cm-1_per_GPa": 5.7, "kinetic_energy_and_motion": "Ag 48%, Te 27%, Cd 24%; stretches Ag–Te"}, {"frequency_cm-1": 122, "symmetry": "A1", "allowed_in": "Raman", "gruneisen_parameter": 1.6, "slope_cm-1_per_GPa": 4.4, "kinetic_energy_and_motion": "Te 100%"}, {"frequency_cm-1": 123, "symmetry": "A2", "allowed_in": "neither Raman nor infrared", "gruneisen_parameter": 1.4, "slope_cm-1_per_GPa": 3.9, "kinetic_energy_and_motion": "Te 100%"}, {"frequency_cm-1": 127, "symmetry": "B2", "allowed_in": "Raman and infrared", "gruneisen_parameter": 1.8, "slope_cm-1_per_GPa": 4.9, "kinetic_energy_and_motion": "Te 66%, Ag 29%; stretches Ag–Te"}, {"frequency_cm-1": 139, "symmetry": "B2", "allowed_in": "Raman and infrared", "gruneisen_parameter": 1.6, "slope_cm-1_per_GPa": 5.0, "kinetic_energy_and_motion": "Cd 67%, Te 32%"}, {"frequency_cm-1": 143, "symmetry": "A1", "allowed_in": "Raman", "gruneisen_parameter": 1.3, "slope_cm-1_per_GPa": 3.9, "kinetic_energy_and_motion": "Te 100%"}, {"frequency_cm-1": 145, "symmetry": "E", "allowed_in": "Raman and infrared", "gruneisen_parameter": 2.0, "slope_cm-1_per_GPa": 6.4, "kinetic_energy_and_motion": "Te 55%, Cd 38%"}, {"frequency_cm-1": 149, "symmetry": "E", "allowed_in": "Raman and infrared", "gruneisen_parameter": 1.8, "slope_cm-1_per_GPa": 5.8, "kinetic_energy_and_motion": "Te 59%, Cd 41%"}, {"frequency_cm-1": 162, "symmetry": "B1", "allowed_in": "Raman", "gruneisen_parameter": 1.8, "slope_cm-1_per_GPa": 6.4, "kinetic_energy_and_motion": "Te 67%, Cd 33%"}, {"frequency_cm-1": 297, "symmetry": "B2", "allowed_in": "Raman and infrared", "gruneisen_parameter": 1.24, "slope_cm-1_per_GPa": 8.0, "kinetic_energy_and_motion": "Al 88%; stretches Al–Te"}, {"frequency_cm-1": 304, "symmetry": "E", "allowed_in": "Raman and infrared", "gruneisen_parameter": 1.32, "slope_cm-1_per_GPa": 8.8, "kinetic_energy_and_motion": "Al 89%; stretches Al–Te"}], "bulk_modulus_GPa": 46, "percent_change_of_axes_for_1_percent_of_volume": {"a": 0.33, "c": 0.34}}, "ground_state": {"method": "r²SCAN+rVV10", "program": "dft", "energy_above_hull_meV_per_atom": 1, "magnetic_order": "none"}, "notes_on_the_results": {"notes": ["A separate calculation of its harmonic spectrum, by frozen waves, found no imaginary mode at its own wavevectors."]}, "run_times": {"this_property": ["r²SCAN+rVV10 relaxation in a fixed cell, 5 runs (8 atoms, 147 k-points): from 7 s (1 step) to 12 s (3 steps) on 16 vCPUs (AMD EPYC), summing to 50 s.", "r²SCAN+rVV10 finite-difference Γ-point phonons with their ground state, 4 runs (8 atoms): from 58 s (5×5×5 k-mesh) to 3.2 min (392 k-points) on 16 vCPUs (AMD EPYC), summing to 8.7 min.", "Together these used 2.5 vCPU-hours."]}}